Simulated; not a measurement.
{"formula": "CaLaCuTeSe2", "space_group": "Cmcm", "property": "relaxed structure and formation energy", "method": {"name": "r²SCAN+rVV10", "program": "dft"}, "notes": ["A learned potential took the relaxation's first steps, and DFT finished it. No distortion of lower symmetry was looked for, except any that an order of spins or orbitals brings, so the crystal may be unstable against one.", "The values with spin–orbit coupling rest on a further run, with no atom moved. All the others leave it out.", "The hull is built from a list of measured and predicted phases of these elements, in the same method. Most of those were relaxed by a learned potential and then loosely by DFT, which in a few left the potential's cell as it was.", "In our tests the cohesive energies of 22 transition metals missed by 0.4 eV per atom on average, and a compound carries its elements' errors in proportion.", "Our list of phases has no other structure of this formula, so none was compared.", "r²SCAN+rVV10 puts Cu's and Ag's filled d levels too high, so such a compound's gap is typically 0.6 to 1.1 eV too narrow, and can close."], "structure": {"cell": {"a": 4.146, "b": 13.532, "c": 11.687}, "sites": [["Ca", "4c", 0, 0.2209, 0.25], ["La", "4a", 0, 0, 0], ["Cu", "4c", 0, 0.5241, 0.25], ["Te", "4c", 0, 0.9028, 0.25], ["Se", "8f", 0, 0.361, 0.5882]], "relaxed_in": "r²SCAN+rVV10", "before_relaxation": {"source": "a calculated one from the Open Quantum Materials Database", "space_group": "Cmcm", "cell": {"a": 4.159, "b": 13.706, "c": 11.666}, "sites": [["Ca", "4c", 0, 0.2207, 0.25], ["La", "4a", 0, 0, 0], ["Cu", "4c", 0, 0.5242, 0.25], ["Te", "4c", 0, 0.9018, 0.25], ["Se", "8f", 0, 0.3617, 0.5869]]}}, "values": {"formation_energy_eV_per_atom": -1.631, "energy_above_hull_meV_per_atom": 93, "cohesive_energy_eV_per_atom": 4.71, "band_gap_eV": 1.17, "gap_is_direct": true, "least_direct_gap_eV": 1.17, "density_g_per_cm3": 5.35, "volume_Å3_per_atom": 27.32, "magnetic_order": "none", "formation_energy_with_spin_orbit_eV_per_atom": -1.628, "band_gap_with_spin_orbit_eV": 1.12, "least_direct_gap_with_spin_orbit_eV": 1.12, "dimensions_of_bonding": 3, "is_polar": false, "nearest_neighbours_Å": {"Cu–Se": 2.45, "Cu–Te": 2.64, "La–Se": 2.98, "Ca–Se": 3.02}, "neighbours": {"Ca": "4 Se at 3.02 Å and 2 Te at 3.22 Å [CaSe₄Te₂ trigonal prism]", "La": "4 Se at 2.98 Å and 2 Te at 3.20 Å [LaSe₄Te₂ octahedron, angles 87 to 93°]", "Cu": "2 Se at 2.45 Å and 2 Te at 2.64 Å [CuSe₂Te₂ tetrahedron, angles 101 to 113°]", "Te": "2 Cu at 2.64 Å (103° apart), 2 La at 3.20 Å and 2 Ca at 3.22 Å", "Se": "1 Cu at 2.45 Å, 2 La at 2.98 Å and 2 Ca at 3.02 Å"}, "shortest_distances_of_other_pairs_Å": {"Ca–Cu": 3.37, "La–Cu": 3.6}, "lowest_mixture_of_other_formulas": [{"formula": "LaCuTeSe", "space_group": "P2_1/c", "share_of_atoms": 0.667, "formation_energy_eV_per_atom": -1.419, "structure_is_from": "OQMD"}, {"formula": "CaSe", "space_group": "Fm-3m", "share_of_atoms": 0.333, "formation_energy_eV_per_atom": -2.337, "structure_is_from": "the Materials Project"}], "energy_above_that_mixture_meV_per_atom": 93}, "notes_on_the_results": {"notes": ["Through its 2 Te and 4 Se, Ca shares faces with 2 Ca, edges with 2 La and 3 Cu, and corners with 8 La and 2 Cu. Through its 2 Te and 4 Se, La shares edges with 2 Ca, 2 La and 4 Cu, and corners with 8 Ca and 2 La (La–Te–La 132°). Through its 2 Te and 2 Se, Cu shares edges with 3 Ca and 4 La, and corners with 2 Ca and 2 Cu (Cu–Te–Cu 103°).", "The formation energy is relative to fcc Ca, double hcp La, fcc Cu, trigonal Te and trigonal Se.", "No moments survive from a start with parallel spins.", "The band gap is direct, at the zone-boundary point k = (0, 1, 0). Here k is in the reciprocal axes of the conventional cell."], "on_the_method": {"known_error": "On compounds with a large volume per atom in our tests, it missed measured formation enthalpies by 0.06 eV per atom and volumes by 1.7% on average. Its competing phases and elements may have used any of our builds. Put on one zero, their energies agreed within 0.13 meV per atom in nine of ten, but about one magnetic run in fifty ended in another state."}}, "run_times": {"relaxation_and_ground_state": ["The learned potential PET-MAD, first guess at the structure, which DFT may not use (12 atoms): 14 s on 4 vCPUs (AMD EPYC).", "r²SCAN+rVV10 single point, 3 runs (12 atoms): from 12 s (24 k-points) to 27 s (40 k-points, spin-polarised) on 4 vCPUs (AMD EPYC), summing to 60 s.", "r²SCAN+rVV10 relaxation (12 atoms, 40 k-points, 6 steps): 11 s on 16 vCPUs (AMD EPYC).", "r²SCAN+rVV10 single point with band energies (12 atoms, 40 k-points, bands at 57 k-points): 12 s on 16 vCPUs (AMD EPYC).", "r²SCAN+rVV10 single point with band energies (12 atoms, 40 k-points, bands at 4 k-points): 11 s on 4 vCPUs (AMD EPYC).", "r²SCAN+rVV10+SOC single point with band energies (12 atoms, 24 k-points, bands at 10 k-points): 18 s on 16 vCPUs (AMD EPYC).", "Together these used 17 vCPU-minutes."]}}